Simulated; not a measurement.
{"formula": "PtGa", "space_group": "P2_13", "property": "Seebeck coefficient against doping and temperature", "of": {"carriers": "holes"}, "method": {"name": "Boltzmann equation at a constant relaxation time, on HSE06's bands with spin–orbit coupling, as our own script fitted them to its levels and r²SCAN's", "program": "The DFT code and BoltzTraP2 26.3.1", "known_error": "In our tests on five undoped semimetals at 300 K, it had the wrong sign in two, and missed the measured coefficients by 8 to 79 μV/K, while it gave another, Fe₂VAl, a false gap of about 1 eV. In later tests with the DFT code on ScAs and WSi₂, whose bands overlap by over 1 eV, it had the right signs, and missed their small coefficients by up to 7 μV/K. Our only test on a doped crystal whose bands overlap by over 0.1 eV in r²SCAN was Cu₃SbSe₄, which is really a semiconductor, and there it missed measured coefficients by up to 370 μV/K."}, "notes": ["Each mass is that of one parabolic band with as many holes and the same conductivity or Seebeck coefficient. Those are of the holes alone, and count the undoped crystal's own among them.", "While one sign of carrier conducts, the coefficient depends on how the relaxation time changes with energy, and not on its length. The second set of values has scattering in proportion to the density of states, which in doped crystals missed measurements by more, nearly always falling short, and sometimes had the wrong sign. Among undoped semimetals it had the measured sign in CoSi, NbP, NbAs, TaAs and ScAs, but on r²SCAN's bands not in Fe₂VAl.", "Doping only moves the Fermi level in the static crystal's bands, which is crude at 10²¹ per cm³. Phonon drag and polarons are left out, and whether the crystal can be so doped or so heated isn't calculated.", "The remaining notes are on the crystal's structure and ground state.", "A real form can lie above another if it is made at high pressure or temperature. DFT can also misrank two forms, as r²SCAN puts rutile above anatase, and hcp Co above bcc."], "caution": "Some of these results are doubtful; see the notes after them.", "values": {"net_doping_per_cm3": [1e+18, 1e+19, 1e+20, 1e+21], "seebeck_coefficient_microvolt_per_K": {"300 K": [19, 19, 18, 15], "600 K": [31, 31, 31, 30], "900 K": [38, 38, 38, 40]}, "seebeck_coefficient_with_scattering_by_density_of_states_microvolt_per_K": {"300 K": [2, 2, 3, -2], "600 K": [-13, -13, -12, -7], "900 K": [-27, -27, -26, -17]}, "conductivity_over_relaxation_time_1e18_per_ohm_m_s": {"300 K": [190, 190, 200, 230], "600 K": [190, 190, 200, 230], "900 K": [200, 200, 200, 230]}, "undoped_seebeck_coefficient_microvolt_per_K": {"300 K": 19, "600 K": 31, "900 K": 38}, "undoped_seebeck_coefficient_with_scattering_by_density_of_states_microvolt_per_K": {"300 K": 2, "600 K": -13, "900 K": -27}, "undoped_conductivity_over_relaxation_time_1e18_per_ohm_m_s": {"300 K": 190, "600 K": 190, "900 K": 200}, "undoped_carriers_of_each_sign_per_cm3": {"300 K": 1.1e+21, "600 K": 1.2e+21, "900 K": 1.2e+21}, "fermi_level_below_the_valence_band_top_eV": {"300 K": [0.33, 0.33, 0.34, 0.41], "600 K": [0.32, 0.32, 0.33, 0.4], "900 K": [0.31, 0.31, 0.32, 0.39]}, "conductivity_mass_in_electron_masses": {"300 K": [0.29, 0.29, 0.29, 0.33], "600 K": [0.31, 0.31, 0.31, 0.35], "900 K": [0.33, 0.33, 0.34, 0.37]}, "seebeck_mass_in_electron_masses": {"300 K": [1.7, 1.7, 1.7, 1.5], "600 K": [1.6, 1.6, 1.6, 1.6], "900 K": [1.6, 1.6, 1.6, 1.6]}, "highest_power_factor_over_relaxation_time_1e10_W_per_m_K2_s": {"300 K": 6.7, "600 K": 21, "900 K": 37}, "doping_at_that_power_factor_per_cm3": {"300 K": 2e+19, "600 K": 1e+21, "900 K": 1e+21}, "seebeck_coefficient_at_that_power_factor_microvolt_per_K": {"300 K": 19, "600 K": 30, "900 K": 40}, "overlap_of_these_bands_eV": 1.18}, "structure": {"cell": {"a": 4.919}, "sites": [["Pt", "4a", 0.3511, 0.3511, 0.3511], ["Ga", "4a", 0.657, 0.657, 0.657]], "relaxed_in": "r²SCAN", "starting_structure": "a calculated one from the Materials Project"}, "ground_state": {"method": "r²SCAN", "program": "dft", "energy_above_hull_meV_per_atom": 32, "magnetic_order": "none"}, "notes_on_the_results": {"notes": ["The bands are r²SCAN's, corrected by a fit to HSE06's own levels at 36 k-points. Near the edges the fit misses a point that is left out of it by about 4 meV, on average.", "The bands have an overlap of 1.18 eV, against an overlap of 1.05 eV in r²SCAN with spin–orbit coupling. A narrow gap or an overlap can change much with the method, and these results with it. HSE06 was made self-consistent on a thin k-mesh, which can widen a narrow gap by about 0.05 eV.", "Within 0.3 eV of their top, the valence bands have maxima at a point near k = (0.49, 0, 0.47) (3 valleys), at a point near k = (0.15, 0.15, 0.07) (one valley, with one spin, 0.19 eV lower), at a point near k = (0.15, 0.14, 0.08) (one valley, with one spin, 0.27 eV lower) and at a point near k = (0.14, 0.14, 0.14) (8 valleys, with one spin, 0.28 eV lower). Here k is in the reciprocal axes of the conventional cell. Valleys with a barrier of under 15 meV between them count as one. Where the coupling parts the spins, a valley that is named for a point may lie beside it.", "BoltzTraP2 interpolated the bands from 701 k-points that symmetry leaves distinct, and misses further points in and around the overlap by about 6 meV.", "If the real crystal has a gap, even HSE06 may leave it too narrow or closed, since the structure was relaxed without one, which can move the bonds that set it.", "The undoped crystal's own electrons and holes change the coefficient by 10 μV/K or more up to 10²¹ per cm³ at 300 K, up to 10²¹ at 600 K and up to 10²¹ at 900 K, and the second set's often at heavier doping and lower temperature too. Those values hang on the overlap, and on giving electrons and holes the same relaxation time.", "The undoped values hang on the overlap, and the coefficient above all on the assumption that electrons and holes have the same relaxation time. At 600 and 900 K the two sets disagree even in its sign, so the bands alone don't settle it.", "The highest power factor is sought among the dopings of 10¹⁷ to 10²¹ per cm³ that give the coefficient the carriers' own sign, and leave the Fermi level within 0.5 eV of the overlap. At 600 and 900 K it is still rising at one of those limits. At 300, 600 and 900 K its coefficient is under 100 μV/K in size, so the carriers' own conduction of heat would leave a poor thermoelectric.", "The remaining notes are on the crystal's structure and ground state.", "The crystal lies 32 meV per atom above another structure of this formula, one from Alexandria in space group P6_3/mmc."]}, "run_times": {"this_property": ["r²SCAN+SOC single point with band energies, 12 runs (8 atoms, 432 k-points): from 17 s (bands at 35 k-points) to 43 s (bands at 98 k-points) on 16 vCPUs (AMD EPYC), summing to 5.5 min.", "Gaussian-process model of a hybrid's correction to the bands, 3 runs: 2 s each on 4 vCPUs (AMD EPYC), summing to 6 s.", "HSE06+SOC single point with band energies, 2 runs (8 atoms, 32 k-points, light settings): 4.0 min (bands at 12 k-points) and 9.9 min (bands at 18 k-points) on 16 vCPUs (AMD EPYC).", "BoltzTraP2, band interpolation and Boltzmann transport (8 atoms, 14 bands, 701 irreducible k-points): 28 s on 4 vCPUs (AMD EPYC).", "BoltzTraP2, band interpolation and search for valleys (8 atoms, 14 bands, 701 irreducible k-points): 24 s on 4 vCPUs (AMD EPYC).", "Together these used 5.2 vCPU-hours."]}}